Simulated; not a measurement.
{"formula": "Hf2PtAl2", "space_group": "P4/mbm", "property": "relaxed structure and formation energy", "method": {"name": "r²SCAN", "program": "dft", "known_error": "On alloys and other crystals with few anions or none in our tests, it missed measured formation enthalpies by 0.05 eV per atom and volumes by 1.5% on average. Its competing phases and elements may have used any of our builds. Put on one zero, their energies agreed within 0.13 meV per atom in nine of ten, but about one magnetic run in fifty ended in another state."}, "notes": ["A learned potential took the relaxation's first steps, and DFT finished it. No distortion of lower symmetry was looked for, except any that an order of spins or orbitals brings, so the crystal may be unstable against one.", "The values with spin–orbit coupling rest on a further run, with no atom moved. All the others leave it out.", "The hull is built from a list of measured and predicted phases of these elements, in the same method. Most of those were relaxed by a learned potential and then loosely by DFT, which in a few left the potential's cell as it was.", "In our tests the cohesive energies of 22 transition metals missed by 0.4 eV per atom on average, and a compound carries its elements' errors in proportion.", "The states at the Fermi level are averaged over about 0.1 eV.", "The formation energy is relative to hcp Hf, fcc Pt and fcc Al.", "Our list of phases has no other structure of this formula, so none was compared."], "structure": {"cell": {"a": 6.427, "c": 4.294}, "sites": [["Hf", "4g", 0.1685, 0.6685, 0], ["Pt", "2b", 0, 0, 0.5], ["Al", "4h", 0.3606, 0.8606, 0.5]], "relaxed_in": "r²SCAN", "before_relaxation": {"source": "a calculated one from the Alexandria database", "space_group": "P4/mbm", "cell": {"a": 6.467, "c": 4.298}, "sites": [["Hf", "4g", 0.1685, 0.6685, 0], ["Pt", "2b", 0, 0, 0.5], ["Al", "4h", 0.361, 0.861, 0.5]]}}, "values": {"formation_energy_eV_per_atom": -0.802, "energy_above_hull_meV_per_atom": 59, "cohesive_energy_eV_per_atom": 5.92, "band_gap_eV": 0.0, "states_at_fermi_level_per_eV_per_atom": 0.32, "unenhanced_sommerfeld_coefficient_mJ_per_K2_per_mol_of_atoms": 0.76, "density_g_per_cm3": 11.35, "volume_Å3_per_atom": 17.74, "magnetic_order": "none", "formation_energy_with_spin_orbit_eV_per_atom": -0.802, "band_gap_with_spin_orbit_eV": 0.0, "states_at_fermi_level_with_spin_orbit_per_eV_per_atom": 0.29, "dimensions_of_bonding": 3, "is_polar": false, "nearest_neighbours_Å": {"Pt–Al": 2.48, "Hf–Al": 2.77}, "neighbours": {"Hf": "6 Al (2 at 2.77 and 4 at 2.93 Å), 5 Hf (1 at 3.06 and 4 at 3.38 Å) and 4 Pt at 3.21 Å", "Pt": "4 Al at 2.48 Å and 8 Hf at 3.21 Å [cuboctahedron]", "Al": "2 Pt at 2.48 Å, 1 Al at 2.53 Å and 6 Hf (2 at 2.77 and 4 at 2.93 Å)"}, "lowest_mixture_of_other_formulas": [{"formula": "HfPtAl", "space_group": "P-62c", "share_of_atoms": 0.48, "formation_energy_eV_per_atom": -1.118, "structure_is_from": "the Materials Project"}, {"formula": "Hf4Al3", "space_group": "P6/mmm", "share_of_atoms": 0.28, "formation_energy_eV_per_atom": -0.446, "structure_is_from": "the Materials Project"}, {"formula": "Hf2PtAl3", "space_group": "Ama2", "share_of_atoms": 0.24, "formation_energy_eV_per_atom": -0.831, "structure_is_from": "our own calculations"}], "energy_above_that_mixture_meV_per_atom": 59}, "notes_on_the_results": {"notes": ["No lower state came from starting with parallel spins."]}, "run_times": {"relaxation_and_ground_state": ["The learned potential PET-MAD, first guess at the structure, which DFT may not use (10 atoms): 10 s on 4 vCPUs (AMD EPYC).", "r²SCAN single point, 5 runs (10 atoms): from 9 s to 18 s (both of those: 180 k-points, spin-polarised, light settings) on 4 vCPUs (AMD EPYC), summing to 65 s.", "r²SCAN relaxation (10 atoms, 192 k-points, 5 steps): 11 s on 4 vCPUs (AMD EPYC).", "r²SCAN single point with band energies (10 atoms, 250 k-points, bands at 138 k-points): 10 s on 16 vCPUs (AMD EPYC).", "r²SCAN single point with density of states (10 atoms, 175 k-points, 1,400-point k-mesh for the density of states): 9 s on 16 vCPUs (AMD EPYC).", "r²SCAN+SOC single point with density of states (10 atoms, 175 k-points, 1,400-point k-mesh for the density of states): 28 s on 16 vCPUs (AMD EPYC).", "Together these used 18 vCPU-minutes."]}}